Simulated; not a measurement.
{"formula": "GdCuSn", "space_group": "P6_3mc", "property": "magnetic moments under pressure", "method": {"name": "r²SCAN, from cells of slightly less and more volume with the shape and atoms relaxed, at 0 K", "program": "dft", "known_error": "In our tests of r²SCAN on three strongly magnetic metals, the net moment's fall with pressure was within 12% of the measured one in two of them, but three times too small in YFe₂, and in 29 crystals whose d ln m/d ln V was 1 or more, another meta-GGA found no magnetic order in half, and typically differed by a factor of two in the rest."}, "notes": ["The values leave out spin–orbit coupling.", "The remaining notes are on the crystal's structure and ground state.", "A real form can lie above another if it is made at high pressure or temperature. DFT can also misrank two forms, as r²SCAN puts rutile above anatase, and hcp Co above bcc.", "r²SCAN can choose the wrong magnetic order in a metal."], "values": {"log_moment_slope_with_log_volume": 0.0, "hydrostatic_bulk_modulus_GPa": 80.1}, "structure": {"cell": {"a": 4.539, "c": 7.38}, "sites": [["Gd", "2a", 0, 0, 0], ["Cu", "2b", "1/3", "2/3", 0.1818], ["Sn", "2b", "1/3", "2/3", 0.7688]], "relaxed_in": "r²SCAN", "starting_structure": "a calculated one from the Materials Project"}, "ground_state": {"method": "r²SCAN", "program": "dft", "energy_above_hull_meV_per_atom": 6, "magnetic_order": "antiferromagnetic"}, "notes_on_the_results": {"notes": ["With 2% less and more volume (steps of 0.02 in ln V), and the shape and atoms relaxed, in the same magnetic order, the pressure changes by +1.67 and −1.53 GPa, which is a bulk modulus of 80.1 GPa. Each 1% of volume changes a by 0.26% and c by 0.48%.", "The integral of the spin density's size, which is 2.48 μB per atom, changes by 0.00% when squeezed and by +0.01% when stretched, so d ln m/d ln V is 0.00.", "The remaining notes are on the crystal's structure and ground state.", "The crystal lies 6 meV per atom above another structure of this formula, one built by analogy with a form of GdAuSn, in space group F-43m."]}, "run_times": {"this_property": ["r²SCAN relaxation in a fixed cell, 6 runs (12 atoms, 320 k-points, spin-polarised): from 37 s (1 step) to 80 s (3 steps) on 16 vCPUs (AMD EPYC), summing to 5.9 min."]}}